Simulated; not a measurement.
{"fragment": "Ru", "formula": "Ru", "covered_by": "F*, 4 in the cell, or 4.1 a nm²", "face": "CsCl-type RuSi(110)", "about": "Part of a network of reactions for the thermal atomic layer deposition of RuSi on itself. The slab was cut from the crystal at rev-vdW-DF2's lattice (a = 2.931 Å), and is 6.3 Å thick, with its lowest 50% of atoms held and Ru and Si outermost. In rev-vdW-DF2 it had the lowest surface energy of 8 endings of 5 low-index faces that aren't polar, each in its smallest cell, at chemical potentials midway between those of the film's equilibria with its two neighbouring solids. In rev-vdW-DF2's tests of this slab with Cl, CO and an adatom, a finer k-mesh than the energies' moved an energy of adsorption by up to 0.03 eV (1.5%), a wider cell (where the site was the same) by 0.02 eV (1.1%), and more held layers by 0.04 eV (2.2%), where the percentages are of those energies' mean size. The film is taken to be this form of the crystal, though it may grow in another, or be amorphous.", "method": "Plane-wave PAW DFT in our DFT code. rev-vdW-DF2 made the structures and vibrations, from starts that learned potentials proposed, and r²SCAN+rVV10, optB88-vdW and RPBE are single points on those structures. optB88-vdW is close kin to rev-vdW-DF2, so their agreement shows little. RPBE has no dispersion, so it binds large fragments too weakly, to the slab and to each other. A star marks what is adsorbed. Energies are electronic, with no zero-point energy unless they say so. PET-MAD ran with D3 dispersion. The slab is Ru32Si32, with its lowest 32 atoms held, in a cell of 0.97 nm² by 22.5 Å, with a dipole correction. Its k-mesh is 2×2 shifted for structures and 3×3 for energies, which are extrapolated from a Gaussian smearing of 0.2 eV. Each energy had a search for lower electronic states. rev-vdW-DF2's also tested for a magnet, and the other methods have spin only where it found one. In a bond or a structure the slab's atoms are marked (s) and the layer's (l), and z is from the slab's highest atom under the layer alone. Atoms count as bonded within 1.22 times the sum of their covalent radii plus 0.1 Å, and hollows of different stacking aren't told apart. Wavenumbers are with the slab held still, so by the reduced mass the stretch of a bond to one of its atoms is too low, by up to about half where that atom is much the lighter. The layer is held still too, so the stretch of a heavy atom's bond to one of its light atoms can be several times too low. The layer's copies are spectators, and whatever the equation names is added to them. Every structure has that same count, which stay whole on the slab but are arranged anew, and its energy is taken against the layer alone, as its own search arranged it, which needn't be the lowest way. What is added can squeeze the spectators into the rest of a small cell, which can cost more than on a wide face at this coverage. Only a metal atom that is added, bare or in a complex, may bond to spectators, and not if one of its ligands is their like. Any other bond to one counts as another species, and so as another step. Whether such a layer would form, or last at a process's temperature, isn't tested here.", "the_layer_alone_in_rev-vdW-DF2": {"copies_by_their_bonds": {"F to 1 Si": 4}}, "known_errors": ["Against 9 binding energies of H, O and small molecules on Ru, Rh and Ir, derived from measurements, the mean absolute error was 0.33 eV (29% of the mean size) in rev-vdW-DF2, 0.49 (43%) in r²SCAN+rVV10, 0.33 (29%) in optB88-vdW and 0.29 (25%) in RPBE. In rev-vdW-DF2, all of them were too strong. RPBE's error is mostly that of NH₃ and two alkanes, which it binds too weakly or not at all. In rev-vdW-DF2, 7 differences between them of over 0.2 eV (0.61 on average) were 25% off, and 100% had the right sign. So rev-vdW-DF2 missed our pass mark (0.2 eV and 25%, with differences under 50% off and 85% right in sign). Trends between faces are barely tested. No measured case had a halogen, a precursor or a large ligand, or was on Mo or a compound.", "That check is of clean faces. Among spectators only two values were checked, water's binding among O on Ru and CO's barrier to burning among O on Rh (with 0.44 of a layer, against the measured 0.5), and the mean absolute error was 0.18 eV (20% of the mean size) in rev-vdW-DF2, 0.33 (37%) in r²SCAN+rVV10, 0.18 (21%) in optB88-vdW and 0.27 (30%) in RPBE. These are too few for a pass.", "A lower arrangement may exist. A fragment that is no step's reactant has seldom had such a start.", "Of 161 random states and tops on covered faces, a search twice as long from another seed found one lower by over 0.1 eV for 29 (18%), by 1.12 eV at most, and only a higher one for 25. It found one for 1 of the 2 that had none.", "In 14 random cases with no spin in the narrower cells, VASP's r²SCAN+rVV10 gave the saddles' heights over their two ends within 0.008 eV of this program's on average (1.0% of their mean size), and 0.04 eV at worst."], "search": "The learned potential PET-MAD relaxed 120 starts, and then 64 changes to the lowest. Another learned potential relaxed the lowest again. DFT relaxed 5 of the proposed structures.", "reaction": "Ru(solid) → Ru*", "its_energy_eV": {"covered": {"rev-vdW-DF2": 1.63, "r²SCAN+rVV10": 1.65, "optB88-vdW": 1.46, "RPBE": 1.52, "range": "0.19 eV, 12% of their mean size (0.19 eV without RPBE)", "signs": "agree"}, "clean": {"rev-vdW-DF2": 1.86, "r²SCAN+rVV10": 1.65, "optB88-vdW": 1.77, "RPBE": 1.63}}, "rise_from_the_clean_face_eV": {"rev-vdW-DF2": -0.23, "r²SCAN+rVV10": -0.01, "optB88-vdW": -0.31, "RPBE": -0.11, "range": "0.30 eV, 182% of their mean size (0.30 eV without RPBE)", "signs": "too near zero to tell"}, "in_rev-vdW-DF2": {"bonded": "Ru to 2 Ru and 2 Si", "bonded_on_the_clean_face": "Ru to 2 Ru and 2 Si", "bonds_to_the_slab_Å": {"Ru1–Si(s)": [2.27, 2.27], "Ru1–Ru(s)": [2.46, 2.66]}, "bader_charge_e": -0.64, "work_function_eV": {"the_layer_alone": 6.26, "with_it": 5.99}, "wavenumbers_cm-1": "99 175 185", "to_the_nearest_spectators_Å": ["Ru1–F(l) 4.34", "Ru1–F(l) 4.44", "Ru1–F(l) 4.46"], "structure_Å": "Ru1 0.00 0.00 0.77; Si(s) 1.19 1.47 -0.50; Si(s) -0.86 -1.69 -0.48; Ru(s) -1.61 1.25 -0.61; Ru(s) 1.85 -1.30 -0.64; F(l) -2.54 3.38 1.74; F(l) -2.36 -3.63 1.77; F(l) 2.57 3.51 1.74"}, "notes_on_the_results": {"doubts": ["Ru*, with the layer, moves an atom of the slab by about 0.76 Å, so it doesn't simply lie on the face as that was cut."]}, "run_times": ["a search for a fragment's layers with the learned potential PET-MAD (84 atoms): 1,757 s on 16 vCPUs (AMD EPYC).", "anneals by molecular dynamics, and relaxations with a learned potential, and not DFT (68 atoms): 99 s on one shared H100.", "relaxations with a learned potential, and not DFT, 2 runs (68 to 69 atoms): 1 s each on one shared H100.", "rev-vdW-DF2 relaxation of a slab in our DFT code, 10 runs (68 to 69 atoms): 36 to 475 s each on 16 vCPUs (AMD EPYC, Intel Xeon).", "rev-vdW-DF2 single point on a slab in our DFT code, with a search for lower electronic states, 3 runs (68 to 69 atoms): 14 to 245 s each on 16 vCPUs (AMD EPYC, Intel Xeon).", "a search for a fragment's poses with the learned potential PET-MAD (65 atoms): 70 s on 16 vCPUs (AMD EPYC).", "a search for a fragment's poses among spectators with the learned potential PET-MAD (69 atoms): 207 s on 16 vCPUs (AMD EPYC).", "r²SCAN+rVV10 single point on a slab in our DFT code, with a search for lower electronic states, 2 runs (68 to 69 atoms): 128 to 140 s each on 16 vCPUs (AMD EPYC, Intel Xeon).", "optB88-vdW single point on a slab in our DFT code, with a search for lower electronic states, 2 runs (68 to 69 atoms): 22 to 41 s each on 16 vCPUs (AMD EPYC).", "RPBE single point on a slab in our DFT code, with a search for lower electronic states, 2 runs (68 to 69 atoms): 24 to 38 s each on 16 vCPUs (AMD EPYC).", "rev-vdW-DF2 force constants of an adsorbate by finite differences in our DFT code (69 atoms): 338 s on 16 vCPUs (Intel Xeon)."]}